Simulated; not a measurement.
{"formula": "Na2UF6", "space_group": "P321", "property": "magnetic ground state among collinear orders", "method": {"name": "r²SCAN+U (U = 1 eV on uranium)", "program": "dft", "known_error": "On oxides and halides of Ce and uranium we have tested it on only two measured magnets, which are too few to give its error."}, "notes": ["The moments are spins alone, and a site's is that within a sphere whose radius is about 0.4 of its atom's shortest bond.", "The values with spin–orbit coupling rest on a further run, with no atom moved and the spins started along c. All the others leave it out. A small change in an actinide's spin doesn't show that the coupling matters little.", "A real form can lie above another if it is made at high pressure or temperature. DFT can also misrank two forms, as r²SCAN puts rutile above anatase, and hcp Co above bcc.", "The moments on uranium are the spins alone, without the orbital moment, which opposes the spin and is usually as large or larger. The real moments on uranium, and their order, may be quite different, or they may vanish.", "In our tests on UO₂, CeO₂ and CeF₃, the gap in r²SCAN+U was about 1 to 3 eV too narrow (against the measured gaps in Chen and Kaltsoyannis, J. Phys. Chem. C 126, 11426, 2022; Lukens et al., Chemical Science, 2023; and Itoh et al., Journal of Luminescence, 2009).", "With spin–orbit coupling a gap in r²SCAN+U is usually too narrow, so it needn't be nearer the real one than the gap without."], "caution": "Some of these results are doubtful; see the notes after them.", "structure": {"cell": {"a": 5.935, "c": 3.744}, "sites": [["Na", "2d", "1/3", "2/3", 0.4282], ["U", "1a", 0, 0, 0], ["F", "3e", 0.6241, 0, 0], ["F", "3f", 0.2526, 0, 0.5]], "relaxed_in": "r²SCAN+U (U = 1 eV on uranium)", "starting_structure": "a calculated one from the Materials Project"}, "values": {"magnetic_order": "antiferromagnetic", "kind_of_order_is_decided_in_this_method": true, "net_moment_μB_per_formula_unit": 0.0, "site_moments_μB": {"U": [1.68, -1.68]}, "with_spin_orbit": {"sizes_of_spin_moments_μB": {"U": 1.57}}, "without_it_on_the_same_k_points": {"sizes_of_spin_moments_μB": {"U": 1.68}}, "list_of_orders": [{"order": "the ground state's order (spins opposed in all of the U–U pairs at 3.75 Å and none at 5.92 Å)", "energy_meV_per_magnetic_atom": -0.7}, {"order": "spins opposed in all of the U–U pairs at 3.75 Å and half at 5.92 Å", "energy_meV_per_magnetic_atom": -0.7}, {"order": "spins opposed in all of the U–U pairs at 3.75 Å and all at 5.92 Å", "energy_meV_per_magnetic_atom": -0.7}, {"order": "spins opposed in half of the U–U pairs at 3.75 Å and half at 5.92 Å", "energy_meV_per_magnetic_atom": -0.4}, {"order": "parallel spins", "energy_meV_per_magnetic_atom": 0}]}, "ground_state": {"method": "r²SCAN+U", "program": "dft", "energy_above_hull_meV_per_atom": 18}, "notes_on_the_results": {"notes": ["By their coarse meshes of k-points, the list's energies can be several meV off.", "The lowest orders that were compared lie within 1 meV per magnetic atom of each other, so in this method the crystal would order only below about 10 K, if at all, unless other pairs of spins couple more strongly.", "The crystal lies 18 meV per atom above another structure of this formula, a measured one (COD 1001038) in space group P3.", "Spins are opposed in all of the U–U pairs at 3.74 Å. The spins form alternating (001) layers, 3.7 Å apart.", "This is the lowest state found from eight collinear starts. The list's distances and energies, per U, are from rougher runs with fewer k-points, on the structure relaxed from parallel spins. With the two compared states relaxed and with the full k-points, this state lies 0.8 meV per U below parallel spins. The list leaves out further states, from +0.1 up.", "An order of the f orbitals strains the crystal by up to 0.7% and shifts atoms by up to 0.02 Å, which is averaged out in the structure that is given. Before that averaging, U has 9 F at 2.22 to 2.42 Å.", "The electrons with a U may settle in several states, and this is the lowest that a search found in this cell. The orbitals with a U have less symmetry than the starting structure, and the atoms were free to follow. A run that starts from free atoms' orbitals, with high parallel spins, ends instead in a metal. That lies 52 meV per atom above the lowest state that a search of the orbitals finds, with both on a starting guess that a learned potential had relaxed and DFT hadn't."]}}